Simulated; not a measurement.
{"series": "Single impacts of Ar on bare monoclinic HfO₂(-111), after adding 10.7 HF per nm², along the normal, aimed at a point 0.1 Å from the highest Hf atom", "what_changes": "the impact's energy", "about": "These values are gathered from the members' own records, and the series may have further members that aren't given here. A pair of members is compared in the methods that have both. The methods disagree on it if two put it in opposite orders, each by more than any stated margin, and it's otherwise too close to tell if one is within that margin. Signs are counted likewise. A percentage is null where the mean size is within the margin. Agreement between methods doesn't show that they're right.", "quantities": [{"quantity": "the share of its energy that the projectile takes away, in %", "methods_and_checks": ["Each value is from one trajectory of a neutral atom into a slab at rest, by Born–Oppenheimer dynamics in VASP in the functional that is named. It hasn't been checked against measurements. The periodic cells are small, which can change what leaves and the damage. Such cells were tested against much larger ones with Ar, on a learned potential. Where either cell lost an atom off its top, both lost as many in about 70%. The counts of broken bonds differed by 28% of their mean. Bonds are judged by distance."], "members": [{"member": "25 eV", "note": "In r²SCAN: The Ar is reflected, and keeps 4.71 eV (18.9% of its energy). Knocked off the top: HF. Once relaxed, atoms of the slab that have moved by over 1 Å: 1 Hf, 1 O, 4 F and 5 H (the deepest began 3.9 Å beneath the host's top), of which 2 took a like atom's place (2 with no change of bonds, as when a group turns). The furthest move is 3.72 Å. Bonds between its remaining atoms that are broken: 2 Hf–F. New ones: 3 Hf–F (1.98 to 2.35 Å). Its own record lists a doubt.", "r²SCAN": 18.9}, {"member": "50 eV", "note": "In r²SCAN: The Ar is reflected, and keeps 13.34 eV (26.7% of its energy). Knocked off the top: H₂O (from the loose H₃O). Knocked clear, but too slow to get away: HF. Once relaxed, atoms of the slab that have moved by over 1 Å: 5 F and 3 H (the deepest began 3.3 Å beneath the host's top), of which 1 took a like atom's place (1 with no change of bonds, as when a group turns). The furthest move is 8.77 Å. Bonds between its remaining atoms that are broken: 4 Hf–F and 1 O–H. New ones: 2 Hf–F, 1 Hf–O and 1 F–H (0.99 to 2.44 Å). Still in the cell, but no longer within a bond's length of the slab: HF. Its own record lists a doubt.", "r²SCAN": 26.7}]}, {"quantity": "the projectile's greatest depth beneath the host's highest atom, in Å", "methods_and_checks": ["Each value is from one trajectory of a neutral atom into a slab at rest, by Born–Oppenheimer dynamics in VASP in the functional that is named. It hasn't been checked against measurements."], "members": [{"member": "25 eV", "note": "Its own record lists a doubt.", "r²SCAN": -1.68}, {"member": "50 eV", "note": "Its own record lists a doubt.", "r²SCAN": -1.42}]}, {"quantity": "the greatest kinetic energy of any of the slab's atoms, in eV", "methods_and_checks": ["Each value is from one trajectory of a neutral atom into a slab at rest, by Born–Oppenheimer dynamics in VASP in the functional that is named. It hasn't been checked against measurements."], "members": [{"member": "25 eV", "note": "Its own record lists a doubt.", "r²SCAN": 9.08}, {"member": "50 eV", "note": "Its own record lists a doubt.", "r²SCAN": 13.92}]}, {"quantity": "the potential energy at the step with the greatest force on the projectile, in eV", "methods_and_checks": ["Single points in VASP on structures from one r²SCAN trajectory for each member, counted from the slab at rest and the projectile far away. All the methods share those structures, and what an impact leaves is partly chance, so their agreement doesn't make a jump between members a trend. No such energy has been checked against a measurement."], "members": [{"member": "25 eV", "note": "Its own record lists a doubt.", "r²SCAN": 11.59, "r²SCAN+rVV10": 11.45, "PBEsol": 11.03, "RPBE": 12.15, "HSE06": 11.65}, {"member": "50 eV", "note": "Its own record lists a doubt.", "r²SCAN": 26.42, "r²SCAN+rVV10": 26.28, "PBEsol": 25.48, "RPBE": 27.01}], "agreement": {"margin": 0.2, "all methods": {"on_each_member's_sign": {"agree": 2, "disagree": 0}, "on_each_pair's_order": {"agree": 1, "disagree": 0}}, "r²SCAN+rVV10 against r²SCAN": {"on_each_member's_sign": {"agree": 2, "disagree": 0}, "on_each_pair's_order": {"agree": 1, "disagree": 0}, "mean_difference": -0.14, "mean_absolute_difference_as_percent_of_the_mean_size": 0.7, "mean_absolute_difference_in_changes_between_members_as_percent_of_their_mean_size": 0.0}, "PBEsol against r²SCAN": {"on_each_member's_sign": {"agree": 2, "disagree": 0}, "on_each_pair's_order": {"agree": 1, "disagree": 0}, "mean_difference": -0.75, "mean_absolute_difference_as_percent_of_the_mean_size": 3.9, "mean_absolute_difference_in_changes_between_members_as_percent_of_their_mean_size": 2.6}, "RPBE against r²SCAN": {"on_each_member's_sign": {"agree": 2, "disagree": 0}, "on_each_pair's_order": {"agree": 1, "disagree": 0}, "mean_difference": 0.575, "mean_absolute_difference_as_percent_of_the_mean_size": 3.0, "mean_absolute_difference_in_changes_between_members_as_percent_of_their_mean_size": 0.2}}}]}